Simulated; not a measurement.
{"formula": "AlThSbO6", "space_group": "P312", "property": "band gap", "method": {"name": "HSE06, without phonons or spin–orbit coupling, but for the values that name the coupling", "program": "dft", "known_error": "In our tests on crystals other than halides to which it gave 4 to 6 eV, HSE06 missed 14 measured band gaps by 0.4 eV on average, nearly always too narrow, and 28 edges of absorption by as much, either way."}, "notes": ["HSE06's band edges were sought on its k-mesh, at points where the ground state's bands lie at or near their edges, and where its own levels pointed to a narrower gap. So a place that symmetry doesn't fix is usually taken from those bands, and is only rough.", "The change that spin–orbit coupling makes to the gap is from HSE06 made self-consistent with it.", "Coordinates of k are in the reciprocal axes of the conventional cell."], "values": {"band_gap_eV": 5.65, "gap_type": "indirect", "valence_top_at": "near k = (0.25, 0, 0)", "conduction_bottom_at": "Γ", "least_direct_gap_eV": 5.92, "least_direct_gap_at": "Γ", "band_gap_with_spin_orbit_eV": 5.6, "least_direct_gap_with_spin_orbit_eV": 5.8}, "structure": {"cell": {"a": 5.091, "c": 5.036}, "sites": [["Al", "1a", 0, 0, 0], ["Th", "1d", "1/3", "2/3", 0.5], ["Sb", "1e", "2/3", "1/3", 0], ["O", "6l", 0.3241, 0.0276, 0.2145]], "relaxed_in": "r²SCAN", "starting_structure": "a calculated one, made by putting other elements into a structure from the Materials Project or the Crystallography Open Database and relaxing it with the learned potential PET-OMat"}, "ground_state": {"method": "r²SCAN", "program": "dft", "energy_above_hull_meV_per_atom": 22, "band_gap_eV": 4.55, "band_gap_with_spin_orbit_eV": 4.52, "magnetic_order": "none"}, "run_times": {"this_property": ["HSE06 single point with band energies (9 atoms, 4×4×4 k-mesh, bands at 1 k-point): 9 s on 16 vCPUs (AMD EPYC).", "HSE06 single point (9 atoms, 4×4×4 k-mesh): 9 s on 16 vCPUs (Intel Xeon).", "HSE06+SOC single point (9 atoms, 4×4×4 k-mesh): 32 s on 16 vCPUs (Intel Xeon).", "Together these used 13 vCPU-minutes."]}}